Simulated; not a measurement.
{"formula": "TiV2Pd8", "space_group": "C2/m", "property": "altermagnetism and spin splitting", "method": {"name": "r²SCAN", "program": "dft", "known_error": "Its classing of a given order agreed with a second analysis for all 137 antiferromagnets in our tests, so it is as sure as the calculated order and structure."}, "notes": ["In the calculated order, spins are opposed in half of the V–V pairs at 2.88 Å and in all at 3.92 Å. The real crystal's pattern can be another.", "The remaining notes are on the crystal's structure and ground state.", "A non-collinear magnetic order, of which none was calculated, may be lower.", "r²SCAN can give a metal moments that are too large, or that the real one lacks, and can choose the wrong order."], "values": {"is_altermagnet": false, "largest_spin_moment_within_a_sphere_μB": 1.74}, "structure": {"cell": {"a": 13.945, "b": 3.917, "c": 6.178, "beta": 106.41}, "sites": [["Ti", "2a", 0, 0, 0], ["V", "4i", 0.2765, 0, 0.3554], ["Pd", "4i", 0.0981, 0, 0.4539], ["Pd", "4i", 0.1805, 0, 0.9172], ["Pd", "4i", 0.3595, 0, 0.8087], ["Pd", "4i", 0.4557, 0, 0.2685]], "relaxed_in": "r²SCAN", "starting_structure": "a calculated one from the Alexandria database"}, "ground_state": {"method": "r²SCAN", "program": "dft", "energy_above_hull_meV_per_atom": 45, "magnetic_order": "antiferromagnetic"}, "notes_on_the_results": {"notes": ["It isn't an altermagnet, since a translation takes one spin's atoms to the other's, which makes the two spins' bands the same at every k-point. None of the orders that were searched is one."]}}